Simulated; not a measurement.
{"formula": "Ca2AlTaO6", "space_group": "P2_1/c", "property": "relaxed structure and ground state", "method": {"name": "BLYP", "program": "dft", "in_general": "The crystal is relaxed with density functional theory in a plane-wave PAW code, using BLYP, a GGA functional, with spin. DFT starts from a learned potential's guess (PET-MAD or PET-OMat) where that lies near the starting structure, and from the starting structure too where the guess goes far. A few collinear magnetic orders are tried wherever a moment survives, and the relaxation keeps the starting symmetry unless such an order lowers it. All this is at 0 K, for perfectly ordered crystals, without zero-point energy, spin–orbit coupling, a Hubbard U or long-range dispersion forces."}, "values": {"volume_Å3_per_atom": 11.61, "density_g_per_cm3": 5.49, "formation_energy_eV_per_atom": -3.224, "band_gap_eV": 4.2, "least_direct_gap_eV": 4.28, "magnetic_order": "none"}, "structure": {"cell": {"a": 5.44, "b": 5.521, "c": 9.442, "beta": 125.04}, "sites": [["Ca", "4e", 0.2408, 0.0379, 0.7489], ["Al", "2a", 0, 0, 0], ["Ta", "2d", 0.5, 0, 0.5], ["O", "4e", 0.1687, 0.2163, 0.4613], ["O", "4e", 0.2442, 0.709, 0.4603], ["O", "4e", 0.3206, 0.0187, 0.2456]], "relaxed_in": "BLYP", "starting_structure": "a calculated one from the Open Quantum Materials Database", "before_relaxation": {"space_group": "P2_1/c", "cell": {"a": 5.363, "b": 5.422, "c": 9.299, "beta": 125.05}, "sites": [["Ca", "4e", 0.2402, 0.0368, 0.7486], ["Al", "2a", 0, 0, 0], ["Ta", "2d", 0.5, 0, 0.5], ["O", "4e", 0.1678, 0.2178, 0.4607], ["O", "4e", 0.2423, 0.7085, 0.4599], ["O", "4e", 0.3206, 0.0173, 0.2447]]}}, "notes_on_the_results": {"notes": ["Relaxed Ca₂AlTaO₆: space group P2_1/c, 20 atoms in the primitive cell, 11.61 Å³ per atom, 5.49 g/cm³", "Neighbours: Ca has 10 O (8 at 2.38 to 2.73 and 2 at 3.10 to 3.11 Å) [2 more O at 3.28 to 3.30 Å]. Al has 6 O at 1.95 Å [AlO₆ octahedron]. Ta has 6 O at 2.01 Å [TaO₆ octahedron]. O1 has 1 Al at 1.95 Å, 1 Ta at 2.01 Å (Al–O–Ta 155°) and 3 Ca (1 at 2.41, 1 at 2.63 and 1 at 2.70 Å). O2 has 1 Al at 1.95 Å, 1 Ta at 2.01 Å (Al–O–Ta 155°) and 3 Ca (1 at 2.41, 1 at 2.61 and 1 at 2.73 Å). O3 has 1 Al at 1.95 Å, 1 Ta at 2.01 Å (Al–O–Ta 155°) and 4 Ca (2 at 2.38 to 2.49 and 2 at 3.10 to 3.11 Å). The shortest Ca–Al distance is 3.20 Å, Ca–Ta 3.21 Å, Ca–Ca 3.81 Å and Al–Ta 3.87 Å.", "Formation energy: −3.224 eV per atom, from fcc Ca (space group Fm-3m), fcc Al (space group Fm-3m), bcc Ta (space group Im-3m) and O₂ molecules.", "Magnetism: no moments survive from a start with parallel spins.", "Band gap (BLYP): 4.20 eV, indirect, from a point near k = (0.4, 0.33, −0.4) to Γ. The least direct gap is 4.28 eV, at Γ. Here k is in the reciprocal axes of the conventional cell."]}, "run_times": {"this_calculation": ["BLYP single point, 2 runs (20 atoms): 18 s (36 k-points, spin-polarised) and 25 s (180 k-points) on 4 vCPUs (Intel Xeon).", "BLYP relaxation (20 atoms, 36 k-points, 7 steps): 19 s on 4 vCPUs (Intel Xeon).", "BLYP single point with band energies (20 atoms, 36 k-points, bands at 97 k-points): 8 s on 16 vCPUs (AMD EPYC).", "BLYP single point with band energies (20 atoms, 36 k-points, bands at 40 k-points): 17 s on 4 vCPUs (Intel Xeon).", "Together these used 7.4 vCPU-minutes."]}}